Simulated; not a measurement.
{"film": "fluorosilicate glass (SiOF) with 7% F", "gas": "Xe", "method": "Plane-wave PAW DFT in VASP 6.6.1, at Γ, in fixed periodic cells with one neutral molecule or atom of the gas. The learned potential PET-MAD-S 1.6, with D3, proposed the sites and paths, and chose the optimiser's steps. Any structure here was then relaxed on r²SCAN+rVV10's own forces, with a cutoff of 400 eV and VASP's standard PAW datasets for most non-metals. Those settings also gave the vibrations, and leave multiple bonds such as N₂'s about 1% too long. Energies are single points at those structures, with more accurate datasets and a cutoff of 600 eV, in r²SCAN+rVV10, rev-vdW-DF2, PBE0-D3(BJ) and r²SCAN. The last lacks long-range dispersion, and any of them may prefer another site or path than the first's. Spin is assumed to be absent. Energies have no zero-point or thermal term, unless they say so.", "cells": "The film is modelled by 5 periodic cells, with no surface, which were chosen from 12 for a low energy and a wide gap. Each was built from chosen groups, with no dangling bond, by Wooten, Winer and Weaire's bond switching on our own rough springs, at a chosen 2.1 g/cm³, so its chemistry is assumed, and a deposited film has more defects. The learned potential PET-MAD-S 1.6 then relaxed each, with or without a brief anneal, and kept whichever of 50 or more local disturbances lowered it, and r²SCAN+rVV10 relaxed it to zero stress. This case tried 5 of them, with their atoms relaxed again in VASP.", "check_against_measurements": "This case has no verdict of its own. r²SCAN+rVV10's medians, with zero-point energy, were compared with measurements by marks that were set beforehand. Plain, melt-quenched amorphous SiO₂ passes, against silica glass. For He, Ne, H₂, O₂, Ar and N₂ the barriers to diffusion are off by 0.11 eV (14%) on average, and the permeabilities, at 200 to 1,000 °C, by a factor of 5. With Kr too, the permeabilities' activation energies are off by 0.16 eV (19%). Ar's barriers are too high, and O₂'s and N₂'s too low. SiO₂ of ordinary density that was built by bond switching is too open: its permeabilities are about 30 times too high, and their activation energies just miss their mark of 25%. A looser set of four barriers to diffusion, whose real films may differ from these cells, is off by 44%, and misses its mark of 35%. He's in amorphous ZrSiO₄ is within 1%, and water's is too low by under 10% in SiO₂ and by about a quarter in porous SiCOH, but H₂'s in hydrogenated carbon is six times too high. Against membranes that probably have pores or defects, with no mark, the activation energies of He and H₂ in SiC:H are six to eight times too high, and in the most methylated SiCOH, He's is about 20% too high and CO₂'s a third of the measured one. So a deposited film may pass a gas far more easily than these cells do.", "known_errors": "These are of the barrier to permeation in r²SCAN+rVV10, with percentages of the values' mean size. A case's cells scatter by 0.42 eV (37%) on average, as a standard deviation, so a median of five is itself rough. In cells of 22 films, nearly all of light elements, eight k-points or single points in a second code (our DFT code) each moved it by under 0.01 eV (under 1%) on average. Relaxing at the final settings moved it by 0.02 eV (1%), mostly through one cell that fell by a fifth. In the learned potential, eight copies of the cell with one molecule lowered it by 0.04 eV (3%) on average, and by up to 0.12 eV, in the 20 that converged. A harder search from another seed gave the same value, to 0.03 eV, in 24 of 28 cells, a lower one in two, a higher one in one, and no path in one. ", "film_alone": {"atoms_in_a_cell": {"Si": 36, "F": 8, "O": 68}, "density_g_per_cm3": 2.19, "median_gap_at_Γ_eV": {"r²SCAN+rVV10": 6.45, "rev-vdW-DF2": 5.65, "PBE0-D3(BJ)": 8.45, "r²SCAN": 6.57}}, "definitions": "A cell's path is the lowest that was found on which the gas can go on without end, in any one direction, through the periodic film. A window is a narrow place between two voids, and a top is a maximum of the energy along a path. The barrier to permeation is the highest top's energy minus the free gas's, and is negative where the whole path lies below that. The barrier to diffusion is that top's energy minus the cell's lowest site's, for a gas that has come to equilibrium among the sites. The gas has to stay whole, with no new covalent bond, though it may bind to a metal's ion, and H₂O, NH₃, HF and H₂ to any cation. Nothing here includes pinholes, cracks, grain boundaries, pores wider than a cell or transport after a reaction, any of which can carry far more in a real film. The potential searched the windows, dropping any hop in which the gas reacts, and it alone shows that a path joins up. DFT converged those of its tops that could be the highest, and their rivals, and then relaxed to both sides of the highest. A ring is a loop of the film's bonds at that top. The gas is followed in straight lines from the top to the minima on both sides, and may cross the smallest ring well before or after the top, which counts only if that ring is still whole. A larger ring is also named if one was found around the gas at the top. A top's lowest vibration is taken for the one along the path, and is left out. The gas's vibrations are harmonic, with the film held. One whose force constant is negative or under 0.05 eV/Å² is listed as soft, and is raised to that wherever it's used. The film's strain energy is that of its atoms as they stand, with the gas taken away, minus the relaxed film's. Two of the film's atoms count as bonded up to 0.33 Å beyond their covalent radii's sum, but not a metal to a metal, Si or Ge, nor two cations that only share an edge. A bond is listed as broken or made only if their distance also changes by more than 0.5 Å.", "cells_with_a_value": 5, "median_barrier_to_permeation_eV": {"r²SCAN+rVV10": 1.42, "rev-vdW-DF2": 1.49, "PBE0-D3(BJ)": 1.47, "r²SCAN": 1.82}, "methods_with_dispersion_agree_on_that": {"on_the_sign": true, "spread_eV": 0.07, "as_a_percent_of_r²SCAN+rVV10's": 5}, "median_barrier_to_diffusion_eV": {"r²SCAN+rVV10": 1.66, "rev-vdW-DF2": 1.68, "PBE0-D3(BJ)": 1.69, "r²SCAN": 1.7}, "r²SCAN+rVV10's_medians_with_the_gas's_zero-point_energy_eV": {"permeation": 1.43, "diffusion": 1.66}, "rough_permeability": {"about": "By transition-state theory at each cell's highest top alone: (kT/h) × (q_top/q_gas) × exp(−E/kT) × L²/(3V) ÷ RT. E is the barrier to permeation with no zero-point energy, L the path's repeat and V the cell's volume. q_top is the partition function of the gas's vibrations there, less the lowest, and q_gas the free ideal gas's in a unit volume, both from the bottoms of their wells. Every method takes r²SCAN+rVV10's vibrations. For a dilute gas, the flux through a film is this times the difference in pressure, divided by the thickness. It leaves out other paths and tops, tunnelling, the film's own motion and any change in the film on heating. It's therefore uncertain by a power of ten at best, and by many where the barrier is high, the film is cold or the cells differ.", "median_log10_of_mol_per_m_s_Pa": {"25 °C": {"r²SCAN+rVV10": -38.7, "rev-vdW-DF2": -39.8, "PBE0-D3(BJ)": -39.6, "r²SCAN": -45.5}, "200 °C": {"r²SCAN+rVV10": -29.7, "rev-vdW-DF2": -30.4, "PBE0-D3(BJ)": -30.3, "r²SCAN": -34.0}, "400 °C": {"r²SCAN+rVV10": -25.2, "rev-vdW-DF2": -25.6, "PBE0-D3(BJ)": -25.5, "r²SCAN": -28.2}, "900 °C": {"r²SCAN+rVV10": -20.5, "rev-vdW-DF2": -20.8, "PBE0-D3(BJ)": -20.7, "r²SCAN": -22.2}}, "r²SCAN+rVV10's_in_each_cell": {"25 °C": [-45.2, -38.7, -50.6, -36.6, -29.2], "200 °C": [-33.8, -29.7, -37.3, -28.5, -23.6], "400 °C": [-27.9, -25.2, -30.5, -24.3, -20.8], "900 °C": [-22.0, -20.5, -23.6, -20.1, -17.9]}}, "by_cell": {"cell 1": {"search": "The potential tried 73 windows and relaxed 20 hops among 14 sites, in 16,127 force calls. The path repeats after 17.1 Å. DFT was run at 2 of its 4 tops, and at 1 of rival paths.", "highest_top": {"energy_above_the_free_gas_eV": {"r²SCAN+rVV10": 1.82, "rev-vdW-DF2": 1.91, "PBE0-D3(BJ)": 1.96, "r²SCAN": 2.22}, "r²SCAN+rVV10": {"it_is": "a converged saddle", "zero-point_energy_above_the_free_gas's_eV": 0.01, "gas's_wavenumbers_per_cm": [110, 130], "nearest_contacts_Å": "Xe···F 2.80, Xe···O 3.03, Xe···O 3.05, Xe···O 3.08, Xe···F 3.13, Xe···O 3.17", "gas's_Bader_charge": 0.07, "from_its_centre_to_the_untouched_film's_nearest_atom_Å": 1.17, "film's_largest_move_Å": "F 2.32", "film's_strain_energy_eV": 1.25, "film's_bonds_changed": "none", "film's_atoms_within_4_Å_of_that_centre": "F 1.44 2.26 -0.83; O -2.64 -0.59 -1.36; O 1.57 -0.59 2.54; O -1.57 -2.65 -0.05; F -0.79 0.38 -3.00; O -0.72 -1.94 2.40; Si -2.27 0.54 -2.46; Si 1.99 2.68 0.62; O 2.82 1.44 1.25; Si 2.93 -0.09 1.82; Si -2.39 -2.20 -1.36; O 3.29 -1.12 0.60; O 0.80 3.05 1.63; O -2.36 2.07 -1.94; Si -1.60 -2.97 1.52; Si 0.66 -1.74 3.22"}}, "barrier_to_diffusion_eV": {"r²SCAN+rVV10": 2.11, "rev-vdW-DF2": 2.14, "PBE0-D3(BJ)": 2.25, "r²SCAN": 2.15}, "the_step_across_that_top_in_r²SCAN+rVV10": {"gas's_move_Å": 5.4, "film's_largest_move_Å": 0.4, "smallest_ring_found_that_the_gas_passes_through": "Si₈O₈", "larger_ring_found_around_the_gas_at_the_top": "Si₁₀O₁₀", "top_above_the_minima_on_its_two_sides,_at_the_relaxations'_settings_eV": [1.79, 1.57]}}, "cell 2": {"search": "The potential tried 71 windows and relaxed 4 hops among 12 sites, in 7,057 force calls. The path repeats after 11.8 Å. DFT was run at 2 of its 2 tops, and at 0 of rival paths.", "highest_top": {"energy_above_the_free_gas_eV": {"r²SCAN+rVV10": 1.42, "rev-vdW-DF2": 1.49, "PBE0-D3(BJ)": 1.47, "r²SCAN": 1.82}, "r²SCAN+rVV10": {"it_is": "a converged saddle", "zero-point_energy_above_the_free_gas's_eV": 0.01, "gas's_wavenumbers_per_cm": [80, 130], "nearest_contacts_Å": "Xe···O 2.99, Xe···O 3.02, Xe···O 3.04, Xe···O 3.05, Xe···F 3.09, Xe···Si 3.20", "gas's_Bader_charge": 0.06, "from_its_centre_to_the_untouched_film's_nearest_atom_Å": 2.09, "film's_largest_move_Å": "F 1.10", "film's_strain_energy_eV": 0.99, "film's_bonds_changed": "none", "film's_atoms_within_4_Å_of_that_centre": "O 1.36 -1.80 -1.97; O -0.94 -0.70 2.79; O -1.68 2.44 -0.69; O -2.33 1.19 1.58; F 2.78 -1.34 0.15; Si 2.67 -1.06 -1.41; O 2.68 0.50 -1.75; Si -2.41 -0.16 2.43; Si -2.87 1.94 0.27; O 2.01 1.18 2.75; Si 0.25 -1.84 -3.14; O 3.08 1.92 0.40; O -0.14 -0.37 -3.69; O -3.19 -1.32 1.59; O -1.11 -2.53 -2.62; O -0.68 2.12 -3.12; Si -1.00 3.17 -1.93; O -3.78 0.91 -0.62; O -2.62 0.33 -2.95"}}, "barrier_to_diffusion_eV": {"r²SCAN+rVV10": 1.66, "rev-vdW-DF2": 1.66, "PBE0-D3(BJ)": 1.69, "r²SCAN": 1.7}, "the_step_across_that_top_in_r²SCAN+rVV10": {"gas's_move_Å": 8.8, "film's_largest_move_Å": 0.9, "smallest_ring_found_that_the_gas_passes_through": "Si₉O₉", "larger_ring_found_around_the_gas_at_the_top": "Si₁₁O₁₁", "top_above_the_minima_on_its_two_sides,_at_the_relaxations'_settings_eV": [1.69, 1.36]}}, "cell 3": {"search": "The potential tried 73 windows and relaxed 29 hops among 18 sites, in 17,071 force calls. The path repeats after 11.6 Å. DFT was run at 2 of its 5 tops, and at 1 of rival paths.", "highest_top": {"energy_above_the_free_gas_eV": {"r²SCAN+rVV10": 2.12, "rev-vdW-DF2": 2.17, "PBE0-D3(BJ)": 2.11, "r²SCAN": 2.51}, "r²SCAN+rVV10": {"it_is": "a converged saddle", "zero-point_energy_above_the_free_gas's_eV": 0.01, "gas's_wavenumbers_per_cm": [90, 150], "nearest_contacts_Å": "Xe···F 2.80, Xe···O 2.89, Xe···O 2.93, Xe···O 2.99, Xe···O 3.17, Xe···F 3.19", "gas's_Bader_charge": 0.08, "from_its_centre_to_the_untouched_film's_nearest_atom_Å": 1.55, "film's_largest_move_Å": "F 1.26", "film's_strain_energy_eV": 1.2, "film's_bonds_changed": "none", "film's_atoms_within_4_Å_of_that_centre": "F -2.05 -1.47 -1.22; O -2.49 1.27 -0.75; O 2.03 0.39 2.07; O 2.61 -1.47 0.05; O 0.47 1.72 -2.62; F -0.95 -1.34 2.74; Si -3.02 -0.21 -1.14; O 2.33 2.14 -0.70; O 0.26 2.40 2.16; O 0.62 -3.16 -0.66; Si 3.11 -0.46 1.22; Si 1.21 1.40 3.00; Si 1.40 2.79 -1.84; Si 2.21 -2.85 -0.70; O -2.37 2.61 1.50"}}, "barrier_to_diffusion_eV": {"r²SCAN+rVV10": 2.39, "rev-vdW-DF2": 2.39, "PBE0-D3(BJ)": 2.39, "r²SCAN": 2.44}, "the_step_across_that_top_in_r²SCAN+rVV10": {"gas's_move_Å": 2.6, "film's_largest_move_Å": 1.7, "smallest_ring_found_that_the_gas_passes_through": "Si₉O₉", "larger_ring_found_around_the_gas_at_the_top": "Si₁₀O₁₀", "top_above_the_minima_on_its_two_sides,_at_the_relaxations'_settings_eV": [0.31, 0.53]}}, "cell 4": {"search": "The potential tried 71 windows and relaxed 8 hops among 14 sites, in 6,325 force calls. The path repeats after 11.8 Å. DFT was run at 2 of its 3 tops, and at 0 of rival paths.", "highest_top": {"energy_above_the_free_gas_eV": {"r²SCAN+rVV10": 1.28, "rev-vdW-DF2": 1.4, "PBE0-D3(BJ)": 1.28, "r²SCAN": 1.67}, "r²SCAN+rVV10": {"it_is": "a converged saddle", "zero-point_energy_above_the_free_gas's_eV": 0.02, "gas's_wavenumbers_per_cm": [110, 140], "nearest_contacts_Å": "Xe···O 2.94, Xe···O 3.03, Xe···O 3.05, Xe···O 3.08, Xe···O 3.08, Xe···O 3.18", "gas's_Bader_charge": 0.05, "from_its_centre_to_the_untouched_film's_nearest_atom_Å": 2.47, "film's_largest_move_Å": "O 0.50", "film's_strain_energy_eV": 0.49, "film's_bonds_changed": "none", "film's_atoms_within_4_Å_of_that_centre": "O -0.27 0.54 2.87; O -0.60 -1.39 -2.62; O 1.05 0.79 -2.75; O 1.82 1.76 1.75; O -2.41 -1.83 -0.59; O -2.12 -1.26 2.01; Si 0.84 -0.78 -3.03; O 1.98 2.47 -0.84; Si 1.32 0.77 2.91; O 1.97 -1.59 -2.19; Si 1.61 2.94 0.66; Si -2.13 -1.62 -2.17; Si -2.25 -2.45 0.91; O 0.06 3.40 0.65; O 2.14 -0.61 2.73; Si 1.32 2.31 -2.31; Si -1.71 -0.14 3.09; O -0.93 -3.37 0.99; O 1.02 -3.56 -0.75; O -0.11 3.09 -2.31"}}, "barrier_to_diffusion_eV": {"r²SCAN+rVV10": 1.62, "rev-vdW-DF2": 1.68, "PBE0-D3(BJ)": 1.63, "r²SCAN": 1.7}, "the_step_across_that_top_in_r²SCAN+rVV10": {"gas's_move_Å": 3.3, "film's_largest_move_Å": 0.5, "smallest_ring_found_that_the_gas_passes_through": "Si₇O₇", "top_above_the_minima_on_its_two_sides,_at_the_relaxations'_settings_eV": [0.97, 0.2]}}, "cell 5": {"search": "The potential tried 71 windows and relaxed 18 hops among 15 sites, in 11,765 force calls. The path repeats after 17.0 Å. DFT was run at 2 of its 6 tops, and at 1 of rival paths.", "highest_top": {"energy_above_the_free_gas_eV": {"r²SCAN+rVV10": 0.88, "rev-vdW-DF2": 1.02, "PBE0-D3(BJ)": 0.83, "r²SCAN": 1.22}, "r²SCAN+rVV10": {"it_is": "a converged saddle", "zero-point_energy_above_the_free_gas's_eV": 0.01, "gas's_wavenumbers_per_cm": [80, 120], "nearest_contacts_Å": "Xe···O 3.02, Xe···F 3.02, Xe···O 3.13, Xe···O 3.13, Xe···O 3.15, Xe···O 3.39", "gas's_Bader_charge": 0.06, "from_its_centre_to_the_untouched_film's_nearest_atom_Å": 2.28, "film's_largest_move_Å": "O 0.75", "film's_strain_energy_eV": 0.63, "film's_bonds_changed": "none", "film's_atoms_within_4_Å_of_that_centre": "O 1.77 1.62 -1.83; F 2.21 -2.02 -0.36; O 0.06 -1.29 2.85; O -3.00 0.88 -0.17; O -2.42 -0.89 1.80; O 0.56 -0.24 -3.34; Si 0.81 1.35 -3.06; Si -3.10 0.51 1.40; O -0.63 2.01 -2.76; Si -1.47 -1.80 2.75; O 3.56 0.25 -0.46; O 2.61 -0.31 2.58; O -2.41 1.70 2.24; Si 3.15 1.71 -1.03; Si 1.66 -1.55 3.02; Si 3.48 -1.29 -0.95; O -0.06 1.79 3.40"}}, "barrier_to_diffusion_eV": {"r²SCAN+rVV10": 1.25, "rev-vdW-DF2": 1.38, "PBE0-D3(BJ)": 1.26, "r²SCAN": 1.32}, "the_step_across_that_top_in_r²SCAN+rVV10": {"gas's_move_Å": 4.4, "film's_largest_move_Å": 0.8, "smallest_ring_found_that_the_gas_passes_through": "Si₁₁O₁₁", "top_above_the_minima_on_its_two_sides,_at_the_relaxations'_settings_eV": [0.3, 0.45]}}}, "run_times": ["r²SCAN+rVV10 relaxation and vibrations of the free gas, in VASP (1 atoms): 48 s on 16 vCPUs (AMD EPYC).", "single points in r²SCAN+rVV10, then rev-vdW-DF2, then r²SCAN, then PBE0-D3(BJ), in VASP, 16 runs (1 to 113 atoms): 169 to 2,405 s each on 16 vCPUs (AMD EPYC, Intel Xeon).", "r²SCAN+rVV10 relaxation of the film alone, in VASP, 10 runs (112 atoms): 262 to 1,238 s each on 16 vCPUs (AMD EPYC, Intel Xeon).", "the search for sites and paths with the learned potential PET-MAD-S 1.6, 5 runs (113 atoms): 750 to 2,960 s each on 16 vCPUs (AMD EPYC, Intel Xeon).", "r²SCAN+rVV10 relaxation of the gas at a site, in VASP, 12 runs (113 atoms): 184 to 500 s each on 16 vCPUs (AMD EPYC, Intel Xeon).", "r²SCAN+rVV10 search for the saddle at a top, in VASP, 13 runs (113 atoms): 311 to 953 s each on 16 vCPUs (AMD EPYC, Intel Xeon).", "r²SCAN+rVV10 relaxations from both sides of the highest top, in VASP, 5 runs (113 atoms): 869 to 2,059 s each on 16 vCPUs (AMD EPYC, Intel Xeon).", "single points in r²SCAN+rVV10, in VASP, 10 runs (112 atoms): 211 to 427 s each on 16 vCPUs (AMD EPYC, Intel Xeon).", "r²SCAN+rVV10 vibrations of the gas in the held film, in VASP, 10 runs (113 atoms): 382 to 632 s each on 16 vCPUs (AMD EPYC)."]}